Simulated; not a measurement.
{"material": "amorphous Ge₄₀Se₄₀Te₂₀", "family": "selector and phase-change alloys", "design": {"base": "Te", "second": "Ge", "second_percent": 40, "third": "Se", "third_percent": 40, "fourth": null, "fourth_percent": 0}, "nominal_atomic_percent": {"Ge": 40.0, "Se": 40.0, "Te": 20.0}, "method": "A learned potential (a NEP) cooled 6 melts of about 100 atoms (starting temperature 1200 K) at 0.7 K/ps, under 0.3 GPa, and another, PET-MAD, annealed them. r²SCAN+rVV10 then relaxed each glass's atoms and volume at 0 K. The melts were cooled under a load, which was chosen to bring six trial glasses near their measured densities. So fast a quench leaves more disorder than a real glass has, and the composition may really crystallise or unmix. VASP then calculated the cells in r²SCAN+rVV10 at one k-point, without spin. A cell counts as relaxed if no force is over 0.15 eV/Å. A learned potential proposes how the ions follow a strain or a field, and directions in which it slides are pinned. That can leave one cell's modulus a fifth too high. The moduli are Voigt's averages, an upper bound. Neighbours are counted within 0.4 Å of the sum of their covalent radii but not across four-membered rings, and their means are over the atoms. The mean bond length averages each kind of bond's median. The formation energy is from the elements' crystals and molecules, whose runs had their own cutoff and k-meshes, with no correction. The electrons' responses are plain r²SCAN's. The spectrum is of independent electrons on a finer mesh, with the empty bands raised by HSE06's shift. Tauc's line is fitted where α is 100,000 to 400,000 per cm. The index is at 1550 nm, from that spectrum alone. The index leaves out the defects' absorption, below the Tauc gap or under 0.25 eV in r²SCAN. A nearly gapless cell's index can be a fifth from the others'.", "check_against_measurements": {"summary": "Against measurements on chalcogenide films and glasses, this method's mean error, and its root-mean-square error in a change, were: density 3% low and 4% (32 cases, and 1 with no value); Young's modulus 14% low and 20% (32 cases); index 7% high and 11% (18 cases); dielectric constant κ 4% high and 24% (8 cases, and 2 with no value); Tauc gap 22% low and 29% (27 cases). Over amorphous materials of all sorts, they were 1% high and 2% for 50 bond lengths, and 1% high and 13% for 53 coordination numbers. Between like materials the Tauc gap did no better than predicting no change. There were too few cases to judge dielectric constant κ. No formation energy or thermal conductivity was compared.", "properties": {"density": {"bar": "met", "least_change_taken_as_resolved": "10%"}, "Young's modulus": {"bar": "missed, with an error in a change of 20%, against a bar of 13% and 44% for predicting no change", "least_change_taken_as_resolved": "22%"}, "refractive index": {"bar": "missed, with an error in a change of 11%, against a bar of 3.5% and 22% for predicting no change", "least_change_taken_as_resolved": "13%"}, "mean bond length": {"bar": "missed, with an error in a change of 2.7% among films, against a bar of 2% and 22% for predicting no change", "least_change_taken_as_resolved": "4%"}, "mean coordination number": {"bar": "missed, with an error in a change of 13% (15% among films), against a bar of 10% and 69% for predicting no change", "least_change_taken_as_resolved": "17%"}}, "failed": {"Tauc gap, between like materials": "an error in a change of 29%, against a bar of 9% and 24% for predicting no change"}}, "remarks": ["Tauc's line is fitted to the cells' mean r²SCAN spectrum of independent electrons, raised by that much, where α is 100,000 to 400,000 cm⁻¹."], "density_g_per_cm3": {"mean": 4.816, "standard_error": 0.032, "cells": 6}, "youngs_modulus_gpa": {"mean": 22.949, "standard_error": 0.592, "cells": 6}, "refractive_index": {"mean": 3.417, "standard_error": 0.027, "cells": 4}, "static_dielectric_constant": {"mean": 17.128, "standard_error": 0.534, "cells": 4}, "tauc_gap_ev": {"mean": 0.811, "standard_error": 0.062, "cells": 4}, "mean_coordination": {"mean": 2.78, "standard_error": 0.013, "cells": 6}, "mean_bond_length_angstrom": {"mean": 2.505, "standard_error": 0.004, "cells": 6}, "formation_energy_ev_per_atom": {"mean": -0.099, "standard_error": 0.003, "cells": 6}, "reuss_lower_bound_on_youngs_modulus_gpa": 21.284, "neighbours": {"Ge": {"Ge": {"number": 0.325, "median_distance_angstrom": 2.55}, "Se": {"number": 2.188, "median_distance_angstrom": 2.416}, "Te": {"number": 1.075, "median_distance_angstrom": 2.666}}, "Se": {"Ge": {"number": 2.188, "median_distance_angstrom": 2.416}}, "Te": {"Ge": {"number": 2.15, "median_distance_angstrom": 2.666}, "Se": {"number": 0.033, "median_distance_angstrom": 2.861}, "Te": {"number": 0.133, "median_distance_angstrom": 2.83}}}, "spectrum": {"note": "Near and below the gap it includes the defect states that so fast a quench leaves.", "photon_energy_ev": [0.3, 0.8, 1.3, 1.8, 2.3, 2.8, 3.3, 3.8], "epsilon_2": [0.0, 0.701, 3.166, 5.048, 6.283, 8.146, 9.366, 10.42]}, "notes_on_the_results": {"remarks": ["HSE06's highest filled and lowest empty levels at Γ, which may be a defect's, lie 0.95, 0.96, 0.73, 0.89 eV apart in the cells. It puts the six levels on each side of the gap 0.39 eV further apart, on average, than r²SCAN does.", "The cells' own indices are 3.336, 3.444, 3.451, 3.437, and those cells' mean density is 4.771 g/cm³."]}, "run_times": ["melt and quench on a learned NEP in LAMMPS, and an anneal on PET-MAD-S 1.6, 6 runs (100 atoms): 822 to 1,285 s each on 4 vCPUs (AMD EPYC, Intel Xeon).", "r²SCAN+rVV10 relaxation in VASP, 6 runs (100 atoms): 515 to 1,317 s each on 16 vCPUs (AMD EPYC, Intel Xeon).", "r²SCAN response to a field in VASP, 4 runs (100 atoms): 1,186 to 3,446 s each on 16 vCPUs (AMD EPYC, Intel Xeon).", "r²SCAN+rVV10 force constants in VASP, 4 runs (100 atoms): 487 to 572 s each on 16 vCPUs (AMD EPYC, Intel Xeon).", "r²SCAN+rVV10 elastic constants in VASP, 6 runs (100 atoms): 648 to 1,603 s each on 16 vCPUs (AMD EPYC, Intel Xeon).", "HSE06 levels in VASP, 4 runs (100 atoms): 189 to 405 s each on 16 vCPUs (AMD EPYC, Intel Xeon).", "r²SCAN optical spectrum in VASP, 4 runs (100 atoms): 337 to 631 s each on 16 vCPUs (AMD EPYC, Intel Xeon)."]}